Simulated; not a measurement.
{"formula": "YGa2Sn", "space_group": "P4/mmm", "property": "plasma frequency and Fermi velocity", "method": {"name": "r²SCAN", "program": "The DFT code and BoltzTraP2 26.3.1", "known_error": "In our tests on 28 metals, its plasma frequencies missed the measured ones by 13% in the median and were mostly too high, most of all in the magnets Fe and FeSn, at 1.7 and 2.6 times the measured."}, "notes": ["BoltzTraP2 interpolated the bands from 567 irreducible k-points. The sums over the Fermi surface are at 300 K, without spin–orbit coupling. The plasma frequency is Drude's, unscreened. All electrons are taken to have one mean free path λ, which isn't calculated. Correlations that make electrons heavier are left out.", "The remaining notes are on the crystal's structure and ground state.", "r²SCAN puts grey tin, the reference for Sn, about 0.1 eV per atom too far below white tin, the metal (against the real difference in Mehl et al., arXiv:2010.07168). So a metal's formation energy can be about 0.1 eV too high for each Sn atom, as our fit to measured intermetallics also finds, with a wide scatter. That changes its energy above the hull only where elemental Sn is a competing phase."], "values": {"plasma_frequency_eV": 7.05, "rms_fermi_velocity_1e5_m_per_s": 9.49, "resistivity_times_mean_free_path_1e-16_ohm_m2": 10.4, "lowest_plasma_frequency_eV": 6.7, "highest_plasma_frequency_eV": 7.22, "resistivity_times_mean_free_path_along_best_axis_1e-16_ohm_m2": 10.0, "resistivity_times_mean_free_path_along_worst_axis_1e-16_ohm_m2": 11.1}, "structure": {"cell": {"a": 4.487, "c": 4.254}, "sites": [["Y", "1a", 0, 0, 0], ["Ga", "2e", 0, 0.5, 0.5], ["Sn", "1c", 0.5, 0.5, 0]], "relaxed_in": "r²SCAN", "starting_structure": "a calculated one from the Alexandria database"}, "ground_state": {"method": "r²SCAN", "program": "dft", "energy_above_hull_meV_per_atom": 97, "magnetic_order": "none"}, "notes_on_the_results": {"notes": ["The plasma frequency is 7.22 eV in the ab plane and 6.70 along c, with a root mean square of 7.05. On their own k-mesh, these sums have 0.45 states per eV and atom at the Fermi level.", "The resistivity times λ is 10.0 × 10⁻¹⁶ Ω m² in the ab plane and 11.1 along c, with a harmonic mean of 10.4."]}, "run_times": {"this_property": ["r²SCAN single point with band energies, 5 runs (4 atoms, 500 k-points): from 7 s (bands at 100 k-points) to 15 s (bands at 320 k-points) on 4 vCPUs (AMD EPYC), summing to 57 s.", "BoltzTraP2, band interpolation and Boltzmann transport, 3 runs (4 atoms): from 7 s (3 bands, 231 irreducible k-points) to 9 s (4 bands, 567 irreducible k-points) on 4 vCPUs (AMD EPYC), summing to 25 s.", "Together these used 5.5 vCPU-minutes."]}}